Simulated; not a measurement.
{"formula": "C4H2O3", "space_group": "P2_12_12_1", "property": "refractive index and optical absorption", "method": {"name": "r²SCAN+rVV10 by independent particles, moved to HSE06's gap, without excitons, local fields, phonons or spin–orbit coupling", "program": "dft", "known_error": "In our tests on three crystals of molecules or rare-gas atoms the refractive index was 6 to 9% too high, partly because their relaxed cells are denser than the measured ones."}, "notes": ["Local fields, which are strong in a molecule or a molecular ion, would lower the index most along its bonds, and can halve the birefringence, though they hardly changed a carbonate's.", "The onsets rest on HSE06's gap, which is too narrow in such crystals, and leave out excitons, which lower a real edge and so take back much of that error, or reverse it. In our two tests, that gap lay 0.3 and 0.4 eV above the measured edge of absorption.", "Coordinates of k are in the reciprocal axes of the conventional cell.", "The remaining notes are on the crystal's structure and ground state.", "In a crystal of molecules, the gap in r²SCAN+rVV10 was typically 35 to 45% narrower than by G₀W₀ in our tests."], "structure": {"cell": {"a": 5.231, "b": 6.825, "c": 10.91}, "sites": [["C", "4a", 0.0573, 0.0499, 0.4762], ["C", "4a", 0.1222, 0.9403, 0.8359], ["C", "4a", 0.162, 0.1822, 0.2952], ["C", "4a", 0.1841, 0.019, 0.9436], ["H", "4a", 0.0491, 0.4562, 0.7179], ["H", "4a", 0.076, 0.1161, 1.0019], ["O", "4a", 0.0269, 0.6755, 0.1154], ["O", "4a", 0.0751, 0.514, 0.937], ["O", "4a", 0.1332, 0.2759, 0.2034]], "relaxed_in": "r²SCAN+rVV10", "starting_structure": "a measured one from the Crystallography Open Database"}, "values": {"refractive_index_at_long_wavelengths": 1.67, "electronic_permittivity": 2.8, "refractive_index_at_589_nm": 1.71, "refractive_index_at_589_nm_by_polarisation": {"along a": 1.6, "along b": 1.58, "along c": 1.92}, "birefringence_at_long_wavelengths": 0.313, "birefringence_at_589_nm": 0.349, "abbe_number": 27, "onset_of_direct_absorption_at_1_per_μm_eV": 4.53, "onset_above_band_gap_eV": 0.2, "onset_of_direct_absorption_at_10_per_μm_eV": 5.01, "direct_absorption_at_589_nm_per_μm": 0, "efficiency_of_an_ideal_solar_cell_0.5_μm_thick_by_direct_absorption_percent": 0.0}, "ground_state": {"method": "r²SCAN+rVV10", "program": "dft", "energy_above_hull_meV_per_atom": 284, "magnetic_order": "none"}, "notes_on_the_results": {"notes": ["Every transition is moved up by 1.34 eV, which makes the least direct gap 4.40 eV, as in HSE06. The band gap in HSE06 is 4.33 eV, and without phonons nothing is absorbed between the two.", "The transition across r²SCAN+rVV10's least direct gap, at a point near k = (0.05, 0.27, 0), is weak: its Kane energy 2|p|²/m is 0.02 eV, as a mean over polarisations (0.00 along a, 0.04 along b and 0.00 along c). That is summed over the 2 transitions within about 0.03 eV of the lowest. The first transition at that point whose mean Kane energy is 1 eV or more lies 1.19 eV higher.", "The polarisations' onsets lie close together: their spread, from where one reaches 1 per μm to where all do, is 0.04 eV.", "Up to 11 eV, the mean ε₂, smoothed, has peaks of 3.9 at 5.7 eV, 3.8 at 6.1 eV, 2.0 at 9.3 eV and 2.4 at 10.8 eV.", "The remaining notes are on the crystal's structure and ground state.", "Its volume ends 6% smaller than in the measured structure from which it began. The calculation leaves out thermal and zero-point expansion."]}, "run_times": {"this_property": ["HSE06 single point with band energies (36 atoms, 18 k-points, bands at 2 k-points): 53 s on 16 vCPUs (AMD EPYC).", "r²SCAN+rVV10 single point with independent-particle optics, 2 runs (36 atoms, 48 k-points): 26 s (1 k-point for the optics, 52 empty bands) and 4.0 min (92 empty bands) on 16 vCPUs (AMD EPYC).", "Together these used 85 vCPU-minutes."]}}